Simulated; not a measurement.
{"title": "Al (second layer) + Si (top layer) → Al (top layer) + Si (second layer), on Si(001)-2×1", "sort": "direct exchange between the top two layers", "process": "epitaxy on Si from the vapour, or its doping, pretreatment or contamination", "equation": "Al (second layer) + Si (top layer) → Al (top layer) + Si (second layer)", "surface": "Si(001)-2×1: rows of dimers, eight to a cell. It is clean.", "series": [{"series": "direct exchange between the top two layers, as the dopant changes (crystal: Si; face: (001)-2×1; cover: none)", "what_changes": "the dopant", "here": "Al"}, {"series": "direct exchange between the top two layers, as the crystal changes (dopant: Al; face: (001)-2×1; cover: none)", "what_changes": "the crystal", "here": "Si"}, {"series": "direct exchange between the top two layers, as the strain changes (dopant: Al; crystal: Si; face: (001)-2×1; cover: none)", "what_changes": "the strain", "here": "none"}, {"series": "direct exchange between the top two layers, as the top layers change (dopant: Al; crystal: Si; face: (001)-2×1; cover: none)", "what_changes": "the top layers", "here": "the crystal's own"}], "method": {"slab": "The slab has 7 atomic layers, and was built at the bulk's r²SCAN+rVV10 lattice constants. Its lowest two layers are held, as is the underside's ending of H. The top's reconstruction and cover were chosen, and weren't tested against others. For this record DFT relaxed all but the 64 held atoms of the slab's 144 (AlSi₁₁₁H₃₂), in a periodic cell of 15.37 by 15.37 Å at 90° (2.36 nm²) that is 22.5 Å high.", "dft": "Plane-wave PAW DFT in our DFT code, with a cutoff of 510 eV (around which the plane waves fade out), the single k-point (0.25, 0.25), Gaussian smearing of 0.02 eV and a dipole correction. Structures were converged on r²SCAN+rVV10's own forces, to 0.03 eV/Å unless a doubt says otherwise, by our optimiser, in which a learned potential only chooses the next point. Each energy is then a single point with a search for lower electronic states, magnetic ones included. The values in HSE06-D3(BJ), rev-vdW-DF2 and RPBE are such single points on r²SCAN+rVV10's structures, and not those methods' own minima or saddles. RPBE has no dispersion term, so can put a state that dispersion binds, as it does a large adsorbed molecule, far too high.", "search": "Paths were searched with the potential PET-MAD (PET-MAD-S 1.6, learned from r²SCAN without spin), with D3(BJ) added. It relaxed 32 chains of images to 2 given ends, and found 32 paths, repeats included. 6 of the lowest paths were then tried in DFT. The record gives one that runs downhill from the gas if there is one, and otherwise the lowest, preferring those without side reactions. Each saddle has a negative curvature in DFT, and was followed down on both sides. A lower path, or another reaction altogether, may exist.", "zero_point_terms": "They are harmonic, from the vibrations of 7 atoms at and around the reacting bonds, with all the others held. Each is for r²SCAN+rVV10's own states, and needn't suit a method whose value is between others.", "warnings": "The optimiser's points go through the program's interface for dynamics, which can warn of a trajectory's energy whenever the search jumps to an unrelated structure. A real change of electronic state at a given structure shows against its single point, and is then listed as a doubt."}, "known_errors": ["This sort of step hasn't been checked against measurements. Where 17 of our saddles' energies from the gas were set against experiments, mostly for small molecules on silicon and metals, r²SCAN+rVV10 was off by 0.38 eV on average (70% of their mean size), and too low in 16. On the same structures the error was 0.30 eV (55%) in rev-vdW-DF2, 0.28 eV (51%) in RPBE.", "In 94 random steps of this kind, a second search with two to four times the tries found a path more than 0.1 eV lower, or one with no barrier, in 6, where barriers averaged 1.0 eV. Six slower ones hadn't ended, and neither search can find a mechanism that wasn't among its routes.", "On our structures, mostly of non-metals, VASP's single points repeated 133 of r²SCAN+rVV10's barriers to 0.008 eV on average (1% of their mean size), and 159 reaction energies to 0.012 eV (1%). A finer k-mesh moved such values by under 0.01 eV on average (under 1%), and by 0.17 eV at most.", "Energies are electronic ones, extrapolated to no smearing, with no zero-point, thermal or entropy terms and no spin–orbit coupling. They hold for this slab and coverage, and the slab's size wasn't varied for this case."], "doubts": ["Some of these results are doubtful; see the notes after them."], "reacting_bonds": {"site_and_mechanism": "the two bonded atoms swap places directly, with no adatom or vacancy to help"}, "outcome": "Two saddles were found on the path.", "values": [{"quantity": "barrier", "definition": "The energy of saddle 1 less that of the surface before the step. It's the path's largest rise from a minimum to a later saddle.", "eV": {"r²SCAN+rVV10": 1.52, "HSE06-D3(BJ)": 1.65, "rev-vdW-DF2": 1.27, "RPBE": 1.24}, "agreement": "The slab's 3 methods with dispersion span 0.38 eV, or 25% of r²SCAN+rVV10's value.", "zero_point_term_to_add_eV": {"r²SCAN+rVV10": -0.05}}, {"quantity": "reverse barrier", "definition": "The energy of saddle 1 less that of intermediate 2. It's the largest such rise on the way back from the path's end.", "eV": {"r²SCAN+rVV10": 1.91, "HSE06-D3(BJ)": 2.03, "rev-vdW-DF2": 1.64, "RPBE": 1.61}, "agreement": "The slab's 3 methods with dispersion span 0.39 eV, or 20% of r²SCAN+rVV10's value.", "zero_point_term_to_add_eV": {"r²SCAN+rVV10": -0.05}}, {"quantity": "reaction energy", "definition": "The energy of the path's end less that of the surface before the step. It's negative where the step releases energy. The product is the minimum in which this path ends, and may not be the lowest.", "eV": {"r²SCAN+rVV10": -0.38, "HSE06-D3(BJ)": -0.38, "rev-vdW-DF2": -0.38, "RPBE": -0.37}, "agreement": "The slab's 3 methods with dispersion agree on the sign, and span 0.00 eV, or 0% of r²SCAN+rVV10's value. RPBE, without dispersion, has the same sign as r²SCAN+rVV10.", "zero_point_term_to_add_eV": {"r²SCAN+rVV10": 0.01}}, {"quantity": "reaction energy to the lowest product found", "definition": "The same equation's energy, to the lowest product of a separate search over sites and conformers, which was built by rule and relaxed by DFT. No path to that product was calculated. This case's series take this value. In it Al23 is bonded to Si19, Si7 and Si8; Si7 is bonded to Si11, Si38, Al23 and Si39.", "eV": {"r²SCAN+rVV10": -0.58, "HSE06-D3(BJ)": -0.59, "rev-vdW-DF2": -0.51, "RPBE": -0.5}, "agreement": "The slab's 3 methods with dispersion agree on the sign, and span 0.08 eV, or 14% of r²SCAN+rVV10's value. RPBE, without dispersion, has the same sign as r²SCAN+rVV10."}], "rate_constants": {"about": "log₁₀ of rates in s⁻¹ over one saddle at one site, by harmonic transition-state theory. Each takes its method's energies, and r²SCAN+rVV10's quantum vibrations of the atoms that the zero-point terms cover, with those under 50 cm⁻¹ raised to that. The spread is that of the methods with dispersion. It isn't the whole error, since tunnelling, other paths, anharmonic motion and the other atoms' entropy are left out. None is given where a barrier is too low for the theory, or from a molecule that the method binds by under 3kT. They haven't been checked against measurements, and aren't rates of growth or etching.", "tables": [{"of": "From the surface before the step over saddle 1.", "rates": [{"celsius": 400, "log10_per_second": {"r²SCAN+rVV10": 2.4, "HSE06-D3(BJ)": 1.4, "rev-vdW-DF2": 4.3, "RPBE": 4.5}, "spread_in_decades": 2.9}, {"celsius": 600, "log10_per_second": {"r²SCAN+rVV10": 5.0, "HSE06-D3(BJ)": 4.3, "rev-vdW-DF2": 6.5, "RPBE": 6.6}, "spread_in_decades": 2.2}, {"celsius": 800, "log10_per_second": {"r²SCAN+rVV10": 6.6, "HSE06-D3(BJ)": 6.0, "rev-vdW-DF2": 7.8, "RPBE": 7.9}, "spread_in_decades": 1.8}, {"celsius": 1000, "log10_per_second": {"r²SCAN+rVV10": 7.8, "HSE06-D3(BJ)": 7.2, "rev-vdW-DF2": 8.8, "RPBE": 8.9}, "spread_in_decades": 1.6}]}, {"of": "Backwards from intermediate 2 over saddle 1.", "rates": [{"celsius": 400, "log10_per_second": {"r²SCAN+rVV10": -0.4, "HSE06-D3(BJ)": -1.3, "rev-vdW-DF2": 1.6, "RPBE": 1.9}, "spread_in_decades": 2.9}, {"celsius": 600, "log10_per_second": {"r²SCAN+rVV10": 2.9, "HSE06-D3(BJ)": 2.2, "rev-vdW-DF2": 4.4, "RPBE": 4.6}, "spread_in_decades": 2.2}, {"celsius": 800, "log10_per_second": {"r²SCAN+rVV10": 5.0, "HSE06-D3(BJ)": 4.4, "rev-vdW-DF2": 6.2, "RPBE": 6.3}, "spread_in_decades": 1.8}, {"celsius": 1000, "log10_per_second": {"r²SCAN+rVV10": 6.4, "HSE06-D3(BJ)": 5.9, "rev-vdW-DF2": 7.4, "RPBE": 7.5}, "spread_in_decades": 1.5}]}]}, "notes": ["Where two minima follow each other on the path, the saddle between them wasn't located. They can differ in conformation or in bonding.", "HSE06-D3(BJ)'s values are less sure, since the program warned of the surface before the step, saddle 1, saddle 2, intermediate 2 and the path's end (dispersion reference change, gap may close)."], "states": {"about": "All of these are r²SCAN+rVV10's, unless a key names another method. An atom's number is its place in the cell, and a bonded neighbour is any atom within about 1.3 times the sum of the covalent radii, which at a saddle can be a mere contact. Energies count from the surface before the step, with any arriving gas far away. An imaginary wavenumber is from DFT's curvature along a direction that the optimiser's model gave, so its size is a lower limit. Bader's charges are left out where their basins were doubtful, and on a slab with covalent bonds between like atoms, where their signs can mislead. Löwdin's are on another scale, and are too positive by the electrons that their orbitals miss, as their mean shows. Atoms' moments are Hirshfeld's. A slab's gap and edges are those of the whole thin slab at its k-points, surface states and underside included, so they aren't the material's own. Those points omit Γ, so they can overstate even the slab's gap, and serve only to compare states. The dipole is the whole cell's, and is positive where its positive end is on top.", "in_order": [{"state": "the surface before the step", "is": "a minimum", "energy_eV": 0.0, "bonded_neighbours_Å": {"Al23": "Si11 2.37, Si7 2.42, Si38 2.46, Si39 2.64", "Si11": "Si12 2.33, Si27 2.35, Si39 2.81, Al23 2.37"}, "loewdin_charges_e": {"Al23": 0.13, "Si11": 0.08, "mean of all atoms": 0.04}, "moments_muB": {"cell": 1.0, "Si12": 0.51}, "gap_eV": {"r²SCAN+rVV10": 0.62, "HSE06-D3(BJ)": 0.96}, "band_edges_from_the_vacuum_eV": {"r²SCAN+rVV10": {"highest_filled": -5.29, "lowest_empty": -4.67}, "HSE06-D3(BJ)": {"highest_filled": -5.45, "lowest_empty": -4.49}}, "dipole_e_Å": -0.25}, {"state": "the path's start", "is": "a minimum", "energy_eV": 0.0}, {"state": "saddle 1", "is": "a saddle", "energy_eV": 1.52, "imaginary_wavenumber_per_cm": 133, "bonded_neighbours_Å": {"Al23": "Si11 2.31, Si7 2.33, Si8 3.04", "Si11": "Al23 2.31, Si27 2.43, Si39 2.43, Si38 2.60, Si12 2.90"}, "loewdin_charges_e": {"Al23": 0.36, "Si11": -0.03, "mean of all atoms": 0.04}, "moments_muB": {"cell": 1.0, "Si12": 0.29, "Si8": 0.17}, "gap_eV": {"r²SCAN+rVV10": 0.28, "HSE06-D3(BJ)": 0.5}, "dipole_e_Å": -0.23, "other_bonds_since_the_reactants": "Si11–Si38 formed, and Al23–Si38 parted"}, {"state": "intermediate 1", "is": "a minimum", "energy_eV": 0.93, "other_bonds_since_the_reactants": "Si11–Si38, Si12–Al23 and Al23–Si24 formed, and Si11–Si12 and Al23–Si38 parted"}, {"state": "saddle 2", "is": "a saddle", "energy_eV": 1.25, "imaginary_wavenumber_per_cm": 58, "bonded_neighbours_Å": {"Al23": "Si12 2.46, Si11 2.51, Si7 2.58, Si24 2.75, Si8 2.82", "Si11": "Si39 2.36, Si38 2.39, Si7 2.62, Al23 2.51"}, "loewdin_charges_e": {"Al23": 0.37, "Si11": -0.04, "mean of all atoms": 0.04}, "moments_muB": {"cell": 1.0, "Si15": 0.24, "Si3": 0.16, "Si12": 0.13, "Si8": 0.13}, "gap_eV": {"r²SCAN+rVV10": 0.27, "HSE06-D3(BJ)": 0.45}, "dipole_e_Å": -0.15, "other_bonds_since_the_reactants": "Si7–Si11, Si11–Si38, Si12–Al23 and Al23–Si24 formed, and Si11–Si12, Si11–Si27, Al23–Si38 and Al23–Si39 parted"}, {"state": "intermediate 2", "is": "a minimum", "energy_eV": -0.39, "bonded_neighbours_Å": {"Al23": "Si11 2.43, Si27 2.45, Si12 2.45", "Si11": "Si39 2.37, Si7 2.37, Si38 2.38, Al23 2.43"}, "loewdin_charges_e": {"Al23": 0.3, "Si11": -0.05, "mean of all atoms": 0.04}, "moments_muB": {"cell": 1.0, "Si16": 0.42}, "gap_eV": {"r²SCAN+rVV10": 0.46, "HSE06-D3(BJ)": 0.75}, "dipole_e_Å": -0.24, "other_bonds_since_the_reactants": "Si7–Si11, Si11–Si38, Si12–Al23 and Al23–Si27 formed, and Si7–Al23, Si11–Si12, Si11–Si27 and Al23–Si38 parted"}, {"state": "the path's end", "is": "a minimum", "energy_eV": -0.38, "bonded_neighbours_Å": {"Al23": "Si27 2.43, Si11 2.45, Si12 2.45", "Si11": "Si7 2.28, Si38 2.36, Si39 2.42, Al23 2.45"}, "loewdin_charges_e": {"Al23": 0.3, "Si11": -0.08, "mean of all atoms": 0.04}, "moments_muB": {"cell": 1.0, "Si8": 0.42}, "gap_eV": {"r²SCAN+rVV10": 0.46, "HSE06-D3(BJ)": 0.75}, "dipole_e_Å": -0.24, "other_bonds_since_the_reactants": "Si7–Si11, Si11–Si38, Si12–Al23 and Al23–Si27 formed, and Si7–Al23, Si11–Si12, Si11–Si27, Al23–Si38 and Al23–Si39 parted"}]}, "structures": {"about": "Positions in Å of the reacting groups and the atoms that hold them, with the vacuum along +z. The slab is periodic in its plane, so two bonded atoms may be printed a cell apart. The minima and saddles are r²SCAN+rVV10's.", "the path's start": "Si7 8.37 3.51 15.43; Si8 10.50 3.80 14.58; Si11 8.53 7.49 14.54; Si12 10.82 7.71 14.91; Al23 7.60 5.36 14.07; Si24 11.53 5.78 13.84; Si27 7.84 9.58 13.71; Si38 5.71 5.71 12.54; Si39 9.60 5.95 12.45", "saddle 1": "Si7 8.66 2.95 15.77; Si8 10.65 3.73 14.66; Si11 7.86 6.99 13.79; Si12 10.47 7.61 14.90; Al23 7.87 4.96 14.88; Si24 11.52 5.77 13.90; Si27 7.73 9.41 13.61; Si38 5.84 5.88 12.58; Si39 9.60 5.92 12.46", "saddle 2": "Si7 8.30 4.10 15.09; Si8 10.56 3.92 14.45; Si11 7.81 6.26 13.70; Si12 11.64 7.58 15.39; Al23 9.53 6.32 15.52; Si24 11.54 5.90 13.69; Si27 7.77 9.20 13.67; Si38 5.77 5.82 12.54; Si39 9.63 5.89 12.24", "the path's end": "Si7 8.64 3.83 14.45; Si8 10.91 3.85 14.80; Si11 7.71 5.80 13.80; Si12 11.24 7.68 15.42; Al23 8.88 7.73 14.76; Si24 11.49 5.92 13.84; Si27 7.77 9.69 13.86; Si38 5.73 5.77 12.51; Si39 9.64 5.77 12.34"}, "notes_on_the_results": {"doubts": ["The program warned of the lowest product in HSE06-D3(BJ) (dispersion reference change)."]}, "run_times": ["r²SCAN+rVV10 relaxation in our DFT code, with the learned potential PET-MAD choosing the steps, 6 runs (144 atoms): 294 to 468 s each on 16 vCPUs (AMD EPYC, Intel Xeon).", "r²SCAN+rVV10 single point in our DFT code, with a search for lower electronic states, 12 runs (144 atoms): 97 to 666 s each on 16 vCPUs (AMD EPYC, Intel Xeon).", "search for the step's paths with the learned potential PET-MAD and D3(BJ) (144 atoms): 3,819 s on 16 vCPUs (Intel Xeon).", "r²SCAN+rVV10 search for saddles and their ends in our DFT code, with the learned potential PET-MAD choosing the steps (144 atoms): 20,231 s on 16 vCPUs (Intel Xeon).", "rev-vdW-DF2 single point in our DFT code, with a search for lower electronic states, 2 runs (144 atoms): 101 to 103 s each on 16 vCPUs (AMD EPYC).", "RPBE single point in our DFT code, with a search for lower electronic states, 2 runs (144 atoms): 68 to 112 s each on 16 vCPUs (AMD EPYC, Intel Xeon).", "HSE06-D3(BJ) single point in our DFT code, with a search for lower electronic states, 2 runs (144 atoms): 18 to 19 s each on one H200.", "rev-vdW-DF2 single points on 4 structures in our DFT code, with a search for lower electronic states (144 atoms): 1,067 s on 16 vCPUs (Intel Xeon).", "RPBE single points on 4 structures in our DFT code, with a search for lower electronic states (144 atoms): 435 s on 16 vCPUs (AMD EPYC).", "HSE06-D3(BJ) single points on 4 structures in our DFT code, with a search for lower electronic states (144 atoms): 94 s on one H200.", "r²SCAN+rVV10 force constants by finite differences in our DFT code, 5 runs (144 atoms): 870 to 1,543 s each on 16 vCPUs (AMD EPYC)."]}